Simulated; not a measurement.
{"formula": "Sr2MgAg3Ge4", "space_group": "P-4m2", "property": "optical response and colour of a metal", "method": {"name": "r²SCAN", "program": "dft", "known_error": "In our tests on 21 metals, its reflectance near 633 nm missed the measured one by 4 percentage points in the median, but by 19 to 28 in copper, TiN and AuAl₂, and in an earlier test by 38 in VN."}, "notes": ["The spectrum is that of independent particles, without local fields or spin–orbit coupling. The free electrons' damping isn't calculated, but taken as 0.1 eV. The transitions between bands are smeared by 0.1 eV, and their lifetimes, which would smooth peaks and dips, are left out.", "A reflectance is a flat surface's at normal incidence, and the colour is that of its mirror reflection in daylight. They and ε are means over polarisations. The film is free-standing and has that mean ε, and the sunlight is AM1.5G. The sphere is far smaller than the wavelength, and a value for a range is a mean over photon energy. The dip is the lowest clear local minimum from 390 to 750 nm, and its place is only rough.", "r²SCAN puts the filled d bands of Ag too high, so any transitions from them begin too low, in a true metal by some tenths of an eV.", "The lowest plasmon is taken as the first energy at which ε₁ rises through zero with an ε₂ under 2, or under 5 if that zero is sharp. The strongest peak of energy loss can lie far higher. Over 8 eV ε₁ often grazes zero, so the plasmon can be many eV wide, and another zero could have counted. Its energy hasn't been tested against measurement."], "structure": {"cell": {"a": 4.401, "c": 11.402}, "sites": [["Sr", "2g", 0, 0.5, 0.2532], ["Mg", "1a", 0, 0, 0], ["Ag", "1b", 0.5, 0.5, 0], ["Ag", "2g", 0, 0.5, 0.634], ["Ge", "1c", 0.5, 0.5, 0.5], ["Ge", "1d", 0, 0, 0.5], ["Ge", "2g", 0, 0.5, 0.8603]], "relaxed_in": "r²SCAN", "starting_structure": "a calculated one from the Alexandria database"}, "values": {"unscreened_plasma_energy_of_free_electrons_eV": 4.43, "least_unscreened_plasma_energy_over_polarisations_eV": 3.15, "polarisation_of_plasmon_and_onset": "across c", "lowest_plasmon_eV": 12.66, "interband_onset_eV": null, "reflectance_percent": {"450 nm": 37, "550 nm": 36, "633 nm": 53, "650 nm": 57}, "permittivity_at_633_nm": {"ε1": -4.1, "ε2": 5.2}, "dip_in_reflectance": {"wavelength_nm": 490, "reflectance_percent": 35}, "interband_ε2": {"0.5 eV": 93, "0.75 eV": 38, "1 eV": 30, "1.25 eV": 16, "1.5 eV": 11, "2 eV": 4.7, "3 eV": 10, "5 eV": 6.0}, "plasmonic_quality_−ε1/ε2_at_633_nm": 0.79, "colour_CIELAB": {"L*": 69, "a*": 12, "b*": 3, "C*": 12}, "sunlight_absorbed_by_an_opaque_piece_percent": 39, "daylight_through_a_10_nm_film_percent": 53, "width_of_hyperbolic_range_eV": 0.0, "absorption_of_a_small_sphere_in_water_um2_per_um3": {"400 to 700 nm": 25, "700 to 1350 nm": 6.9}, "mean_interband_ε2_from_800_to_2500_nm": 31}, "ground_state": {"method": "r²SCAN", "program": "dft", "energy_above_hull_meV_per_atom": 81, "magnetic_order": "none"}, "notes_on_the_results": {"notes": ["The free electrons' plasma energy is 4.43 eV (4.9 across c and 3.1 along c). The plasmon is given for light polarised across c, where the crystal conducts best. That polarisation's ε₁ first rises through zero at 2.38 eV, but with an ε₂ of 6.0 that is too damped to count as a plasmon. The lowest zero that is sharp, or has little loss, is the plasmon at 12.66 eV.", "Up to 8 eV, the mean ε₂ of the transitions between bands has a local peak of 11 at 3.3 eV. For light polarised across c, the ε₂ of the transitions between bands is already over 1 at 0.3 eV, the lowest energy that is looked at, so no onset is given. A clear window, in which it stays under 1 just above the plasmon, is looked for only where the plasmon lies under 5 eV.", "At 633 nm, by axis, ε is −6.8 + 5.3i across c and 1.4 + 5.0i along c. Depending on the polarisation, it reflects 67% across c and 26% along c, a contrast of 41 points.", "Between 0.5 and 5 eV, a small sphere of it in water absorbs with its most prominent peak at 2.11 eV, where its cross-section for each volume is 36 μm² per μm³ and ε is −3.5 + 4.7i for the polarisation that absorbs most. By 5 eV that cross-section has risen further, to 89. The sphere's plasmon needs ε₁ near −3.5 and a small ε₂.", "From 1.90 eV to 2.38 eV, ε₁ is negative for one polarisation and positive for another, and that is the widest of several such stretches. But to count as hyperbolic it has to be larger in size than ε₂ in both, and no such range is 0.05 eV wide. Within that stretch it comes nearest at 2.07 eV, where ε is −4.3 + 4.7i across c and 4.6 + 5.1i along c."]}, "run_times": {"this_property": ["r²SCAN single point with independent-particle optics (10 atoms, 294 k-points, 147-point k-mesh for the optics, 146 bands, k·p interpolation between the k-points): 90 s on 4 vCPUs (AMD EPYC)."]}}